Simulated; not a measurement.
{"step": "Me-amd* + HCOOH* → HMe-amd* + HCOO*", "abbreviations": {"HMe-amd": "N,N'-dimethylacetamidine, C4H10N2", "Me-amd": "N,N'-dimethylacetamidinate, C4H9N2"}, "face": "Co(0001)", "about": "Part of a network of reactions for the thermal atomic layer deposition of Co on itself. The slab was cut from the crystal at rev-vdW-DF2's lattice (a = 2.478, c = 4.003 Å), and is 6.0 Å thick, with its lowest 50% of atoms held. It's a magnet in rev-vdW-DF2, with up to 1.7 μB on an atom, and the learned potentials that proposed its structures take no spin. In rev-vdW-DF2's tests of this slab with Cl, CO and an adatom, a finer k-mesh than the energies' moved an energy of adsorption by up to 0.02 eV (1.2%), a wider cell (where the site was the same) by 0.01 eV (0.7%), and more held layers by 0.02 eV (0.9%), where the percentages are of those energies' mean size. r²SCAN+rVV10 makes the clean slab a stronger magnet than rev-vdW-DF2 does (1.80 μB an atom against 1.67), and can stand apart on it: counted from CH₄ and H₂, it puts a C atom 0.67 eV higher, against at most 0.13 on the pure metals without spin.", "method": "Plane-wave PAW DFT in our DFT code. rev-vdW-DF2 made the structures and vibrations, from starts that learned potentials proposed, and r²SCAN+rVV10, optB88-vdW and RPBE are single points on those structures. optB88-vdW is close kin to rev-vdW-DF2, so their agreement shows little, and RPBE has no dispersion, so it binds large fragments too weakly. A star marks what is adsorbed. Each fragment is alone in its cell on a clean face, where a film that grows is crowded and rough. Energies are electronic, with no zero-point energy unless they say so. The slab is Co64, with its lowest 32 atoms held, in a cell of 0.85 nm² by 22.5 Å, with a dipole correction. Its k-mesh is 2×2 shifted for structures and 3×3 shifted for energies, which are extrapolated from a Gaussian smearing of 0.2 eV. Each energy had a search for lower electronic states. rev-vdW-DF2's also tested for a magnet, and the other methods have spin only where it found one. Wavenumbers are with the slab held still, so by the reduced mass the stretch of a bond to one of its atoms is too low, by up to about half where that atom is much the lighter. Reactants and products are each at their lowest found, and apart, from runs that aren't among those timed here. Atoms count as bonded within 1.22 times the sum of their covalent radii plus 0.1 Å, and hollows of different stacking aren't told apart.", "search": "The learned potential PET-MAD began 18 scans and 40 guesses with the bonds half made, and refined the lowest, which it also tried at 24 other places. Another learned potential climbed from 32 copies of the lowest tops. DFT tried 3 of the lowest paths, and a lower one may exist. Moves between sites and conformers are taken to be faster than the step. One calculator jumped between all these structures, which is the likely cause of any warning on its trajectory's energy.", "known_errors": ["Against 15 barriers of small molecules on Ru, Rh, Ir and NiAl, derived from measurements (three are those of functionals that match molecular beams, one of them RPBE), the mean absolute error was 0.41 eV (46% of the mean size) in rev-vdW-DF2, 0.50 (55%) in r²SCAN+rVV10, 0.35 (39%) in optB88-vdW and 0.16 (18%) in RPBE. On average rev-vdW-DF2 put the 7 from the gas 0.56 eV (77%) too low, the 5 splittings on the surface 0.29 eV (31%) too low and the 3 recombinations 0.28 eV (22%) too high. In rev-vdW-DF2, 29 differences between them of over 0.2 eV (0.87 on average) were 58% off, and 86% had the right sign. So rev-vdW-DF2 missed our pass mark (0.2 eV and 25%, with differences under 50% off and 85% right in sign). RPBE met it. Trends between faces are barely tested. No measured case had a halogen, a precursor or a large ligand, or was on Mo or a silicide.", "A random 162 steps were searched again on PET-MAD alone, about three times as hard and from another seed. In rev-vdW-DF2 its top was over 0.1 eV lower (about 14% of a typical barrier) in 24, and that much higher in 11. Only 10 of the lower ones were converged saddles that lead to the products, and those were at most 0.5 eV lower.", "As a test of the program alone, VASP made r²SCAN+rVV10 single points on the same structures for 1099 steps of smaller fragments without spin. Its barriers differed from our DFT code's by a mean 0.004 eV (0.6% of their mean size), and by at most 0.03."], "outcome": "The top is a saddle that was converged on DFT's forces, with a negative curvature along its mode. DFT relaxations from its two sides gave the structures before and after it. Those could stop at 0.05 eV/Å, so either may be a shelf and no true minimum.", "top_above_the_reactants_eV": {"rev-vdW-DF2": 0.27, "r²SCAN+rVV10": 0.37, "optB88-vdW": 0.21, "RPBE": 0.41, "range": "0.20 eV, 63% of their mean size (0.16 eV without RPBE)"}, "reaction_energy_eV": {"rev-vdW-DF2": -0.44, "r²SCAN+rVV10": -0.44, "optB88-vdW": -0.44, "RPBE": -0.06, "range": "0.38 eV, 110% of their mean size (0.00 eV without RPBE)", "signs": "agree"}, "rates": {"about": "By transition-state theory, at kT/h over the highest in free energy of the top and the two sides, with no tunnelling, diffusion or count of equivalent paths. Where two fragments meet, a constant is per site, and is to be multiplied by both coverages. The adsorbate's atoms vibrate harmonically on a rigid slab, with imaginary modes and those under 50 cm⁻¹ raised to that, which understates the entropy of what is loosely bound.", "°C": [200, 300, 400], "forward": {"rev-vdW-DF2_zero_point_change_to_the_top_eV": -0.08, "rev-vdW-DF2_prefactor_over_the_top_at_300_°C_per_s": "1.7e+12", "log10_rate_constant_per_s": {"rev-vdW-DF2": [10.1, 10.5, 10.8], "r²SCAN+rVV10": [9.1, 9.7, 10.1], "optB88-vdW": [10.8, 11.1, 11.3], "RPBE": [8.7, 9.3, 9.8], "range": [2.1, 1.8, 1.5], "range_without_RPBE": [1.7, 1.4, 1.2]}}, "backward": {"rev-vdW-DF2_zero_point_change_to_the_top_eV": -0.13, "rev-vdW-DF2_prefactor_over_the_top_at_300_°C_per_s": "5.2e+13", "log10_rate_constant_per_s": {"rev-vdW-DF2": [7.4, 8.5, 9.3], "r²SCAN+rVV10": [6.4, 7.7, 8.6], "optB88-vdW": [8.1, 9.1, 9.9], "RPBE": [10.0, 10.7, 11.2], "range": [3.6, 3.0, 2.6], "range_without_RPBE": [1.7, 1.4, 1.3]}}}, "in_rev-vdW-DF2": {"apart": {"Me-amd*": "N to 2 Co; N to 1 Co", "HCOOH*": "O to 1 Co", "HMe-amd*": "N to 2 Co; C to 1 Co; N to 1 Co", "HCOO*": "O to 1 Co (×2)"}, "along_the_path": {"before": {"eV_against_the_top_on_the_structures_mesh": -0.04, "parting_O19–H20_Å": 1.02, "forming_N11–H20_Å": 1.78, "bonded": "N to 1 Co (×2); O to 1 Co"}, "top": {"eV_against_the_top_on_the_structures_mesh": 0.0, "parting_O19–H20_Å": 1.16, "forming_N11–H20_Å": 1.38, "bonded": "N to 1 Co (×2); O to 1 Co"}, "after": {"eV_against_the_top_on_the_structures_mesh": -0.28, "parting_O19–H20_Å": 1.81, "forming_N11–H20_Å": 1.05, "bonded": "N to 1 Co (×2); O to 2 Co"}}, "at_the_top": {"bonds_to_the_slab_Å": {"N5–Co(s)": [1.98], "N11–Co(s)": [2.05], "O16–Co(s)": [2.08]}, "own_bonds_Å": {"C1–N5": 1.47, "N5–C6": 1.32, "C6–C7": 1.5, "C6–N11": 1.38, "N11–C12": 1.47, "O16–C17": 1.25, "C17–O19": 1.28, "O19–H20": 1.16}, "bader_charge_e": -0.63, "bader_charges_e": {"C1": 0.31, "N5": -1.12, "C6": 0.96, "C7": 0.01, "N11": -1.09, "C12": 0.3, "O16": -1.18, "C17": 1.58, "O19": -1.15}, "work_function_eV": {"clean": 5.21, "with_it": 3.54}, "d_band_centre_of_the_bonded_atoms_when_clean_eV": -1.39, "moment_of_the_cell_μB": {"clean": 106.89, "with_it": 106.52}, "largest_move_of_a_slab_atom_Å": 0.15, "wavenumbers_cm-1": "710i 48 55 68 84 102 111 132 136 195 200 204 214 227 256 278 293 350 415 506 517 586 681 731 796 956 966 998 1013 1073 1085 1098 1114 1125 1264 1293 1317 1342 1351 1370 1398 1403 1418 1421 1430 1441 1455 1516 1524 1616 2877 2888 2928 2939 2946 2952 2961 2967 3010 3063", "structure_Å": "C1 0.00 0.00 2.82; H2 -0.94 0.35 2.37; H3 -0.20 -0.23 3.88; H4 0.73 0.83 2.76; N5 0.46 -1.18 2.09; C6 1.28 -2.01 2.70; C7 2.00 -1.64 3.97; H8 1.99 -0.56 4.14; H9 1.55 -2.13 4.85; H10 3.05 -1.96 3.91; N11 1.45 -3.27 2.17; C12 2.41 -4.16 2.85; H13 3.45 -3.84 2.68; H14 2.22 -4.22 3.94; H15 2.29 -5.17 2.43; O16 -0.36 -6.17 2.04; C17 -0.84 -5.49 2.98; H18 -1.48 -5.99 3.73; O19 -0.65 -4.24 3.18; H20 0.23 -3.82 2.54; Co(s) 0.08 -1.30 0.15; Co(s) 1.36 -3.45 0.13; Co(s) 0.08 -5.63 0.08"}}, "run_times": ["a search for a fragment's poses with the learned potential PET-MAD (79 atoms): 673 s on 16 vCPUs (Intel Xeon).", "a search for a step's saddles with the learned potential PET-MAD (84 atoms): 2,367 s on 16 vCPUs (Intel Xeon).", "rev-vdW-DF2 search for a saddle and its ends in our DFT code, with the learned potential PET-MAD choosing the steps, 2 runs (84 atoms): 517 to 1,412 s each on 16 vCPUs (AMD EPYC, Intel Xeon).", "rev-vdW-DF2 relaxation of a slab in our DFT code (64 atoms): 82 s on 16 vCPUs (Intel Xeon).", "rev-vdW-DF2 single point on a slab in our DFT code, with a search for lower electronic states, 3 runs (64 to 84 atoms): 138 to 374 s each on 16 vCPUs (AMD EPYC, Intel Xeon).", "r²SCAN+rVV10 single point on a slab in our DFT code, with a search for lower electronic states, 2 runs (64 to 84 atoms): 241 to 367 s each on 16 vCPUs (AMD EPYC).", "optB88-vdW single point on a slab in our DFT code, with a search for lower electronic states, 2 runs (64 to 84 atoms): 277 to 739 s each on 16 vCPUs (Intel Xeon).", "RPBE single point on a slab in our DFT code, with a search for lower electronic states, 2 runs (64 to 84 atoms): 124 to 211 s each on 16 vCPUs (AMD EPYC, Intel Xeon).", "searches for saddles and their ends with a learned potential, and not DFT (84 atoms): 42 s on one shared H100.", "rev-vdW-DF2 force constants of an adsorbate by finite differences in our DFT code, 4 runs (84 atoms): 559 to 2,281 s each on 16 vCPUs (AMD EPYC, Intel Xeon)."]}